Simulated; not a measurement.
{"formula": "C34H32N4O8Zn2", "space_group": "P-1", "property": "band gap under pressure", "method": {"name": "r²SCAN+rVV10, from cells of slightly less and more volume with the shape and atoms relaxed, at 0 K", "program": "dft", "known_error": "In our tests of r²SCAN on nine mostly stiff crystals without moments, the gap's dE/d ln V was on average 1.0 eV from the measured one and its dE/dP 7 meV per GPa, though a soft crystal's error per GPa can be many times that."}, "notes": ["Its molecules, chains or layers are only weakly bound to one another, so the modulus, and any slope per GPa, is rough.", "The remaining notes are on the crystal's structure and ground state.", "The gap in r²SCAN+rVV10 is typically 20 to 30% too narrow, by our tests."], "caution": "Some of these results are doubtful; see the notes after them.", "structure": {"cell": {"a": 7.748, "b": 10.185, "c": 10.252, "alpha": 91.76, "beta": 107.42, "gamma": 106.31}, "sites": [["N", "2i", 0.1339, 0.0297, 0.1364], ["N", "2i", 0.2737, 0.8369, 0.5912], ["H", "2i", 0.0378, 0.8202, 0.0494], ["H", "2i", 0.0425, 0.8669, 0.8188], ["H", "2i", 0.0533, 0.9191, 0.5625], ["H", "2i", 0.1176, 0.893, 0.2886], ["H", "2i", 0.1103, 0.5234, 0.0902], ["H", "2i", 0.156, 0.0457, 0.875], ["H", "2i", 0.1787, 0.0718, 0.3442], ["H", "2i", 0.1801, 0.6699, 0.9123], ["H", "2i", 0.2274, 0.2764, 0.8969], ["H", "2i", 0.2711, 0.9139, 0.0565], ["H", "2i", 0.2787, 0.3267, 0.2297], ["H", "2i", 0.2648, 0.1618, 0.6405], ["H", "2i", 0.383, 0.794, 0.2882], ["H", "2i", 0.4655, 0.4297, 0.37], ["H", "2i", 0.4845, 0.2285, 0.081], ["H", "2i", 0.4915, 0.2299, 0.3736], ["Zn", "2i", 0.1003, 0.6426, 0.5214], ["C", "2i", 0.054, 0.9527, 0.8912], ["C", "2i", 0.128, 0.9217, 0.0371], ["C", "2i", 0.2008, 0.997, 0.277], ["C", "2i", 0.2049, 0.4616, 0.3529], ["C", "2i", 0.2067, 0.9442, 0.5959], ["C", "2i", 0.2482, 0.4333, 0.6996], ["C", "2i", 0.2554, 0.5654, 0.09], ["C", "2i", 0.2946, 0.6497, -0.0077], ["C", "2i", 0.3252, 0.0779, 0.6393], ["C", "2i", 0.3411, 0.4313, 0.2851], ["C", "2i", 0.3741, 0.3207, 0.9021], ["C", "2i", 0.3984, 0.5318, 0.1902], ["C", "2i", 0.4085, 0.0097, 0.3214], ["C", "2i", 0.4132, 0.4087, 0.8057], ["C", "2i", 0.4614, 0.8599, 0.6324], ["C", "2i", 0.4791, 0.8984, 0.3195], ["C", "2i", 0.4818, 0.7069, -0.0042], ["O", "2i", 0.0797, 0.359, 0.3688], ["O", "2i", 0.1039, 0.3294, 0.6461], ["O", "2i", 0.2322, 0.5856, 0.395], ["O", "2i", 0.2624, 0.5542, 0.6698]], "relaxed_in": "r²SCAN+rVV10", "starting_structure": "a measured one from the Crystallography Open Database"}, "values": {"gap_slope_with_pressure_meV_per_GPa": -46.8, "gap_slope_with_log_volume_eV": 0.66, "least_direct_gap_slope_with_log_volume_eV": 1.28, "hydrostatic_bulk_modulus_GPa": 14.1}, "ground_state": {"method": "r²SCAN+rVV10", "program": "dft", "energy_above_hull_meV_per_atom": 169, "band_gap_eV": 3.16, "magnetic_order": "none"}, "notes_on_the_results": {"notes": ["With 2% less and more volume (steps of 0.02 in ln V), and the shape and atoms relaxed, the pressure changes by +0.30 and −0.26 GPa, which is a bulk modulus of 14.1 GPa. Each 1% of volume changes a by 0.16%, b by 0.44% and c by 0.61%, and the angles too.", "The r²SCAN+rVV10 gap changes by −14 meV when squeezed and by +12 meV when stretched, so dE/d ln V is 0.66 eV and dE/dP is −46.8 meV per GPa.", "The least direct gap changes by −26 meV when squeezed and by +26 meV when stretched, so its dE/d ln V is 1.28 eV and its dE/dP is −91.1 meV per GPa.", "A slope of under 1 eV in the volume is within the method's error, so even its sign is unsure."]}, "run_times": {"this_property": ["r²SCAN+rVV10 relaxation in a fixed cell, 11 runs (80 atoms, 60 k-points): from 26 s (1 step) to 2.3 min (10 steps) on 16 vCPUs, summing to 17 min.", "r²SCAN+rVV10 single point with band energies, 3 runs (80 atoms, 18 k-points): from 26 s to 31 s (both of those: bands at 65 k-points) on 16 vCPUs, summing to 85 s.", "Together these used 5.0 vCPU-hours."]}}